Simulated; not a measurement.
{"step": "Al(CH3)Br2* → Al(CH3)Br* + Br*", "face": "Mo(110)", "about": "Part of a network of reactions for the thermal atomic layer deposition of Mo on itself. The slab was cut from the crystal at rev-vdW-DF2's lattice (a = 3.149 Å), and is 6.7 Å thick, with its lowest 50% of atoms held. In rev-vdW-DF2's tests of this slab with Cl, CO and an adatom, a finer k-mesh than the energies' moved an energy of adsorption by up to 0.03 eV (1.5%), a wider cell (where the site was the same) by 0.02 eV (0.8%), and more held layers by 0.02 eV (0.9%), where the percentages are of those energies' mean size. ", "method": "Plane-wave PAW DFT in our DFT code. rev-vdW-DF2 made the structures and vibrations, from starts that learned potentials proposed, and r²SCAN+rVV10, optB88-vdW and RPBE are single points on those structures. optB88-vdW is close kin to rev-vdW-DF2, so their agreement shows little, and RPBE has no dispersion, so it binds large fragments too weakly. A star marks what is adsorbed. Each fragment is alone in its cell on a clean face, where a film that grows is crowded and rough. Energies are electronic, with no zero-point energy unless they say so. The slab is Mo64, with its lowest 32 atoms held, in a cell of 1.12 nm² by 25 Å, with a dipole correction. Its k-mesh is 2×2 shifted for structures and 3×3 for energies, which are extrapolated from a Gaussian smearing of 0.2 eV. Each energy had a search for lower electronic states. rev-vdW-DF2's also tested for a magnet, and the other methods have spin only where it found one. Wavenumbers are with the slab held still, so by the reduced mass the stretch of a bond to one of its atoms is too low, by up to about half where that atom is much the lighter. Reactants and products are each at their lowest found, and apart, from runs that aren't among those timed here. Free molecules and solids were relaxed in rev-vdW-DF2 too, in cells and meshes of their own, and each method has one cutoff for them and the slab. Atoms count as bonded within 1.22 times the sum of their covalent radii plus 0.1 Å, and hollows of different stacking aren't told apart.", "search": "The learned potential PET-MAD began 18 scans and 40 guesses with the bonds half made, and refined the lowest. Another learned potential climbed from 32 copies of the lowest tops. DFT tried 2 of the lowest paths, and a lower one may exist. Moves between sites and conformers are taken to be faster than the step. One calculator jumped between all these structures, which is the likely cause of any warning on its trajectory's energy.", "known_errors": ["Against 15 barriers of small molecules on Ru, Rh, Ir and NiAl, derived from measurements (three are those of functionals that match molecular beams, one of them RPBE), the mean absolute error was 0.41 eV (46% of the mean size) in rev-vdW-DF2, 0.50 (55%) in r²SCAN+rVV10, 0.35 (39%) in optB88-vdW and 0.16 (18%) in RPBE. On average rev-vdW-DF2 put the 7 from the gas 0.56 eV (77%) too low, the 5 splittings on the surface 0.29 eV (31%) too low and the 3 recombinations 0.28 eV (22%) too high. In rev-vdW-DF2, 29 differences between them of over 0.2 eV (0.87 on average) were 58% off, and 86% had the right sign. So rev-vdW-DF2 missed our pass mark (0.2 eV and 25%, with differences under 50% off and 85% right in sign). RPBE met it. Trends between faces are barely tested. No measured case had a halogen, a precursor or a large ligand, or was on Mo or a silicide.", "In all 26 whole reactions that were checked against tabulated enthalpies (of metal halides, carbonyls and RuO₄), all four methods put the way from the gaseous precursor to the film too far uphill, by a mean 1.6 to 1.9 eV a molecule (47% to 57% of the mean size). Their spread doesn't show this error, and how it's shared among the steps is unknown.", "A random 162 steps were searched again on PET-MAD alone, about three times as hard and from another seed. In rev-vdW-DF2 its top was over 0.1 eV lower (about 14% of a typical barrier) in 24, and that much higher in 11. Only 10 of the lower ones were converged saddles that lead to the products, and those were at most 0.5 eV lower.", "As a test of the program alone, VASP made r²SCAN+rVV10 single points on the same structures for 1099 steps of smaller fragments without spin. Its barriers differed from our DFT code's by a mean 0.004 eV (0.6% of their mean size), and by at most 0.03."], "outcome": "On the lowest proposed path DFT found no saddle, and its start relaxed straight to the products. The top is no stationary point: DFT relaxed it with its reacting coordinates held where PET-MAD's path was highest, and with springs on any other bond within the adsorbate that was about to part. Its distances from the slab were held too, as a first relaxation slid away from that point or was otherwise unsound.", "in_rev-vdW-DF2": {"apart": {"Al(CH3)Br*": "Al to 3 Mo; Br to 3 Mo", "Br*": "Br to 3 Mo"}, "along_the_path": {"top": {"eV_against_the_top_on_the_structures_mesh": 0.0, "parting_Al1–Br3_Å": 2.25, "bonded": "no bond to the slab"}, "after": {"eV_against_the_top_on_the_structures_mesh": -3.8, "parting_Al1–Br3_Å": 3.5, "bonded": "Al to 4 Mo; Br to 3 Mo (×2)"}}, "at_the_top": {"bonds_to_the_slab_Å": "none, and the nearest contact is 2.44 Å", "own_bonds_Å": {"Al1–Br2": 2.24, "Al1–Br3": 2.25, "Al1–C4": 1.95, "C4–H5": 1.11, "C4–H6": 1.11, "C4–H7": 1.1}, "bader_charge_e": -0.05, "bader_charges_e": {"Al1": 2.22, "Br2": -0.76, "Br3": -0.76, "C4": -0.81, "H5": 0.02, "H6": 0.01, "H7": 0.03}, "work_function_eV": {"clean": 4.84, "with_it": 4.79}, "largest_move_of_a_slab_atom_Å": 0.08, "wavenumbers_cm-1": "9i 6i 5i 24 32 50 83 110 146 158 314 470 650 707 742 1034 1333 1356 2770 2869 2990", "structure_Å": "Al1 0.00 0.00 4.68; Br2 -1.90 -0.76 5.60; Br3 1.80 0.37 5.97; C4 0.15 0.35 2.77; H5 -0.73 0.96 2.45; H6 0.15 -0.65 2.28; H7 1.09 0.89 2.59"}}, "notes": ["Al(CH3)Br2* has no energy, as it relaxed to Al(CH3)* + 2 Br*.", "Past the top further bonds part, to give Al(CH3)* + 2 Br*, so the path doesn't end at the equation's products, and any backward rate follows only from detailed balance.", "No barrier was sought between the gas and its adsorbed state."], "notes_on_the_results": {"doubts": ["Al(CH3)Br* is 0.84 eV higher in rev-vdW-DF2 in the lowest pose found with no bond past the usual limit."]}, "run_times": ["a search for a fragment's poses with the learned potential PET-MAD (71 atoms): 534 s on 16 vCPUs (AMD EPYC).", "a search for a step's saddles with the learned potential PET-MAD (71 atoms): 1,330 s on 16 vCPUs (Intel Xeon).", "rev-vdW-DF2 search for a saddle and its ends in our DFT code, with the learned potential PET-MAD choosing the steps (71 atoms): 2,393 s on 16 vCPUs (Intel Xeon).", "rev-vdW-DF2 relaxation of a slab in our DFT code (64 atoms): 29 s on 16 vCPUs (AMD EPYC).", "rev-vdW-DF2 single point on a slab in our DFT code, with a search for lower electronic states, 3 runs (64 to 71 atoms): 20 to 291 s each on 16 vCPUs (AMD EPYC).", "r²SCAN+rVV10 single point on a slab in our DFT code, with a search for lower electronic states, 2 runs (64 to 71 atoms): 166 to 204 s each on 16 vCPUs (AMD EPYC).", "optB88-vdW single point on a slab in our DFT code, with a search for lower electronic states, 2 runs (64 to 71 atoms): 41 to 66 s each on 16 vCPUs (AMD EPYC).", "RPBE single point on a slab in our DFT code, with a search for lower electronic states, 2 runs (64 to 71 atoms): 44 to 45 s each on 16 vCPUs (AMD EPYC).", "searches for saddles and their ends with a learned potential, and not DFT (71 atoms): 33 s on one shared H100.", "rev-vdW-DF2 relaxation of a held top in our DFT code, with the learned potential PET-MAD choosing the steps (71 atoms): 323 s on 16 vCPUs (Intel Xeon).", "rev-vdW-DF2 force constants of an adsorbate by finite differences in our DFT code, 2 runs (71 atoms): 289 to 484 s each on 16 vCPUs (AMD EPYC, Intel Xeon)."]}